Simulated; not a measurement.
{"formula": "CaScAs", "space_group": "P4/nmm", "property": "Bader charges", "method": {"name": "r²SCAN, with Bader's analysis of the density", "program": "our DFT code", "known_error": "In our tests on over 100 crystals, our DFT code's and VASP's mean charges of an element differed by 0.01 e in the median, and by about 0.3 e at most, in perchlorates, where our DFT code's match a calculation with all the electrons."}, "notes": ["A Bader charge is not an oxidation state: in a salt it's usually smaller, and in an alloy it also counts how the atoms share the space.", "Our own script averages the atoms' charges, and gives any maximum of the density on a bond between two like atoms of a non-metal or metalloid to those atoms.", "Electrons between the atoms, as in an electride, count as an atom's unless the density has a maximum there."], "caution": "The crystal's structure or ground state is in some doubt; see the notes after the results.", "values": {"mean_charges_e": {"Ca": 1.35, "Sc": 0.78, "As": -2.13}, "mean_basin_volumes_Å3": {"Ca": 15.1, "Sc": 17.2, "As": 38.1}}, "structure": {"origin_choice": 2, "cell": {"a": 4.23, "c": 7.867}, "sites": [["Ca", "2c", 0.25, 0.25, 0.35], ["Sc", "2a", 0.75, 0.25, 0], ["As", "2c", 0.25, 0.25, 0.7475]], "relaxed_in": "r²SCAN", "starting_structure": "a calculated one from the Alexandria database"}, "ground_state": {"method": "r²SCAN", "program": "our DFT code", "energy_above_hull_meV_per_atom": 58, "magnetic_order": "antiferromagnetic"}, "notes_on_the_results": {"notes": ["The remaining notes are on the crystal's structure and ground state.", "DFT often gives a metal weak moments that the real one lacks, so this one's may not be real.", "In its magnetic order, a distortion strains the crystal by up to 1.1%, which is averaged out in the structure that is given."]}, "run_times": {"this_property": ["Our DFT code, r²SCAN single point with Bader charges (12 atoms, 320 k-points, spin-polarised): 25 s on 16 vCPUs (AMD EPYC)."]}}